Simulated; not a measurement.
{"formula": "CaBi6V4O20", "space_group": "P-1", "property": "point defect", "of": {"defect": "Si on V's site", "site": ["V", "2i", 0.3363, 0.3845, 0.2543]}, "method": {"name": "HSE06 supercell at one k-point, with the atoms held where r²SCAN left them after a search in PBEsol, and corrected for its size", "program": "VASP 6.6.1, with our DFT code for the band gap and the permittivities, and pydefect 0.10.1 for the correction", "known_error": "Only two deep acceptors' levels were checked, which were 0.06 and 0.13 eV deeper than measured; it binds localised holes less deeply than our study in r²SCAN, by up to 2 eV in the widest gaps."}, "notes": ["Charges from +1 to −1 were calculated, in a supercell of 93 atoms whose images lie 10.5 Å apart. There, at one mean-value k-point, away from Γ, VASP relaxed nine defect structures with PBEsol, and then, with r²SCAN, the best at each charge that the defect held. A relaxation stops, often at its first step in the second functional, once it is predicted to gain under 4 meV more in the first or 8 meV in the second, and that gain is counted. One that runs out of steps may have up to 50 meV left. The size correction (after Kumagai and Oba) uses a static permittivity of 23 to 79 by axis. Of two sites it is on the one that is lowest at a charge of −1, by 0.10 eV in PBEsol. Its other charges were started only there, and on another site its levels may differ.", "Only the nearest neighbours are listed, so longer bonds may be left out.", "In such a compound of Bi and V, HSE06's gap may be too wide as well as too narrow, and the levels' depths err with it.", "The remaining notes are on the crystal's structure and ground state.", "With spin–orbit coupling a gap in r²SCAN is usually too narrow, so it needn't be nearer the real one than the gap without."], "caution": "Some of these results are doubtful; see the notes after them.", "structure": {"cell": {"a": 7.069, "b": 7.882, "c": 9.441, "alpha": 106.35, "beta": 94.35, "gamma": 112.91}, "sites": [["Ca", "1a", 0, 0, 0], ["Bi", "2i", 0.1975, 0.7113, 0.6714], ["Bi", "2i", 0.3491, 0.1334, 0.5214], ["Bi", "2i", 0.4205, 0.7896, 0.0699], ["V", "2i", 0.0553, 0.2704, 0.7635], ["V", "2i", 0.3363, 0.3845, 0.2543], ["O", "2i", 0.0611, 0.8052, 0.4214], ["O", "2i", 0.0961, 0.2243, 0.2652], ["O", "2i", 0.1181, 0.8355, 0.1341], ["O", "2i", 0.1653, 0.5232, 0.8351], ["O", "2i", 0.2462, 0.1882, 0.7595], ["O", "2i", 0.3366, 0.9094, 0.8939], ["O", "2i", 0.3449, 0.2925, 0.0697], ["O", "2i", 0.3565, 0.6188, 0.3082], ["O", "2i", 0.4488, 0.9651, 0.6286], ["O", "2i", 0.4675, 0.6226, 0.6332]], "relaxed_in": "r²SCAN", "starting_structure": "a calculated one from the Materials Cloud three-dimensional crystals database, as copied in the data set Massive Atomic Diversity"}, "values": {"host_band_gap_eV": 3.98, "stable_charges": [0, -1], "further_charges_may_be_stable": true, "transition_levels": [{"charges": "0/-1", "above_valence_band_eV": null, "below_conduction_band_eV": null}]}, "ground_state": {"method": "r²SCAN", "program": "our DFT code", "energy_above_hull_meV_per_atom": 0, "magnetic_order": "none"}, "notes_on_the_results": {"notes": ["VASP then ran HSE06 on three of the defect's structures and on the perfect cell, with the atoms held. Those are the states that were stable in r²SCAN or might become so, and the hybrid hasn't tested any other charge. The valence-band top is the perfect cell's highest level, moved by r²SCAN's step from its k-point to the true top, and the gap of 4.0 eV is HSE06's by our DFT code. These values leave out spin–orbit coupling, which narrows the ground state's gap by 0.16 eV.", "As the Fermi level rises through the gap, the defect's charge goes from 0 to −1. (0/−1) isn't settled: at a charge of 0, the study in r²SCAN, with self-interaction taken out, traps its hole, and the hybrid binds it less than that study does, and by under 0.6 eV if at all, on a structure from that study. It isn't known whether the defect can turn positive.", "Counting from the valence-band top, the study from r²SCAN's energies, in the same gap, has (0/−1) at 0.56 eV. That study's energy at a charge of 0 isn't plain r²SCAN's, whose self-interaction tends to spread a carrier. The trapped hole's energy is taken from its orbital, as calculated in the same structure without that carrier.", "At a charge of −1, it has 4 O at 1.64 Å, where V had 4 O at 1.71 Å.", "With self-interaction taken out, the study in r²SCAN traps a hole 0.56 eV from the valence-band top, at a charge of 0. Methods can differ by half an eV or more on such a carrier, even on one structure.", "These further numbers aren't settled. A state at a charge of 0 isn't counted, since a carrier is bound less than in r²SCAN with its self-interaction taken out. If it is counted, then by HSE06's own states, at 0 and −1, (0/−1) lies 0.14 eV above the valence-band top. At a charge of 0 another structure lies 0.10 eV lower, but there a carrier has a wide orbital, which in so small a cell gains too much by exchange with itself.", "No starting structure put a second hole into the first one's distortion, so a state with two may lie lower than any here, which would deepen its level or add one.", "The remaining notes are on the crystal's structure and ground state.", "The ground state's band edges weren't searched for again with spin–orbit coupling, so its gap with that may be too wide.", "Without spin–orbit coupling, a wide gap in r²SCAN of an oxide of Bi is typically within about 10% of the measured edge of absorption."]}, "run_times": {"this_property": ["Our DFT code, r²SCAN single point (31 atoms, 24 k-points): 11 s on 16 vCPUs (AMD EPYC).", "Our DFT code, HSE06 single point with band energies (31 atoms, 18 k-points, bands at 4 k-points): 3.7 min on 16 vCPUs (AMD EPYC).", "Our DFT code, r²SCAN single point with band energies (31 atoms, 48 k-points, bands at 4 k-points): 14 s on 16 vCPUs (AMD EPYC).", "Our DFT code, r²SCAN DFPT Γ-point phonons, permittivity and Born charges with their ground state (31 atoms, 24 k-points, further k-points of its own for the field's response): 2.0 min on 16 vCPUs (AMD EPYC).", "Our DFT code, r²SCAN DFPT Γ-point phonons with their ground state (31 atoms, 100 k-points): 6.3 min on 16 vCPUs (AMD EPYC).", "pydefect, finite-size charge corrections, 19 runs: 2 to 4 s each on 4 vCPUs, summing to 51 s.", "Its runs, timed or not, include those on the perfect crystal, and the semilocal search for the defect's structures."]}}